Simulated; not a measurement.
{"formula": "Y3TaN4", "space_group": "Cmmm", "property": "optical response and colour of a metal", "method": {"name": "r²SCAN", "program": "dft", "known_error": "In our tests on 21 metals, its reflectance near 633 nm missed the measured one by 4 percentage points in the median, but by 19 to 28 in copper, TiN and AuAl₂, and in an earlier test by 38 in VN."}, "notes": ["The spectrum is that of independent particles, without local fields or spin–orbit coupling. The free electrons' damping isn't calculated, but taken as 0.1 eV. The transitions between bands are smeared by 0.1 eV, and their lifetimes, which would smooth peaks and dips, are left out.", "A reflectance is a flat surface's at normal incidence, and the colour is that of its mirror reflection in daylight. They and ε are means over polarisations. The film is free-standing and has that mean ε, and the sunlight is AM1.5G. The sphere is far smaller than the wavelength, and a value for a range is a mean over photon energy. The dip is the lowest clear local minimum from 390 to 750 nm, and its place is only rough.", "The lowest plasmon is taken as the first energy at which ε₁ rises through zero with an ε₂ under 2, or under 5 if that zero is sharp. The strongest peak of energy loss can lie far higher."], "values": {"unscreened_plasma_energy_of_free_electrons_eV": 5.18, "least_unscreened_plasma_energy_over_polarisations_eV": 4.87, "polarisation_of_plasmon_and_onset": "none, as they are those of the mean ε", "lowest_plasmon_eV": 2.31, "interband_onset_eV": null, "width_of_clear_window_above_plasmon_eV": 0.0, "reflectance_percent": {"450 nm": 13, "550 nm": 28, "633 nm": 68, "650 nm": 71}, "permittivity_at_633_nm": {"ε1": -3.7, "ε2": 2.0}, "dip_in_reflectance": {"wavelength_nm": 500, "reflectance_percent": 6}, "interband_ε2": {"0.5 eV": 31, "0.75 eV": 8.8, "1 eV": 15, "1.25 eV": 6.1, "1.5 eV": 4.6, "2 eV": 1.6, "3 eV": 2.7, "5 eV": 3.8}, "plasmonic_quality_−ε1/ε2_at_633_nm": 1.8, "colour_CIELAB": {"L*": 65, "a*": 36, "b*": 40, "C*": 54}, "sunlight_absorbed_by_an_opaque_piece_percent": 39, "daylight_through_a_10_nm_film_percent": 85, "width_of_hyperbolic_range_eV": 0.0, "absorption_of_a_small_sphere_in_water_um2_per_um3": {"400 to 700 nm": 34, "700 to 1350 nm": 8.6}, "mean_interband_ε2_from_800_to_2500_nm": 10}, "structure": {"cell": {"a": 6.725, "b": 9.443, "c": 3.333}, "sites": [["Y", "2a", 0, 0, 0], ["Y", "4f", 0.25, 0.25, 0.5], ["Ta", "2b", 0.5, 0, 0], ["N", "4h", 0.2725, 0, 0.5], ["N", "4i", 0, 0.2668, 0]], "relaxed_in": "r²SCAN", "starting_structure": "a calculated one from the Alexandria database"}, "ground_state": {"method": "r²SCAN", "program": "dft", "energy_above_hull_meV_per_atom": 67, "magnetic_order": "none"}, "notes_on_the_results": {"notes": ["The free electrons' plasma energy is 5.18 eV (4.9 along a, 5.4 along b and 5.3 along c). With the transitions between bands, the lowest plasmon lies at 2.31 eV, where the mean ε₁ rises through zero and ε₂, with the free electrons' part, is 1.2. By axis, the lowest plasmons are: 2.38 eV along a, 2.29 eV along b and 2.26 eV along c.", "Up to 8 eV, the mean ε₂ of the transitions between bands has a local peak of 5.0 at 4.1 eV. It is already over 1 at 0.3 eV, the lowest energy that is looked at, so no onset is given. But it falls under 1 higher up. Counting only energies below 5 eV, it stays there longest from 2.33 eV, and that stretch ends at 2.58 eV. It is over 1 at the plasmon, so no clear window, in which it would stay under 1, opens there.", "At 633 nm, by axis, ε is −4.3 + 2.5i along a, −3.6 + 2.4i along b and −3.1 + 1.2i along c. Depending on the polarisation, it reflects 67% along a, 63% along b and 74% along c, a contrast of 10 points by the unrounded values.", "Between 0.5 and 5 eV, a small sphere of it in water absorbs with its most prominent peak at 1.95 eV, where its cross-section for each volume is 107 μm² per μm³ and ε is −3.2 + 1.2i for the polarisation that absorbs most. The sphere's plasmon needs ε₁ near −3.5 and a small ε₂.", "From 2.27 eV to 2.38 eV, ε₁ is negative for one polarisation and positive for another. But to count as hyperbolic it has to be larger in size than ε₂ in both, and no such range is 0.05 eV wide. Within that stretch it comes nearest at 2.31 eV, where ε is −0.63 + 1.5i along a, 0.19 + 1.3i along b and 0.39 + 0.90i along c."]}, "run_times": {"this_property": ["r²SCAN single point with independent-particle optics (8 atoms, 600 k-points, 54 empty bands): 33 min on 4 vCPUs (AMD EPYC)."]}}